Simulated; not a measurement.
{"formula": "ZnSiAs2", "space_group": "I-42d", "property": "electric field gradients and quadrupole couplings", "method": {"name": "r²SCAN", "program": "dft", "known_error": "In our tests on 74 crystals, 83 quadrupole couplings of various elements lay typically 10% from the measured ones, and within 25% four times in five, though small ones can be far off."}, "notes": ["The gradients are for atoms at rest. Vzz is the tensor's principal value of largest size. A coupling is the size of eQVzz/h, for the isotope's tabulated quadrupole moment Q (Stone, IAEA, INDC(NDS)-0833, 2021).", "The remaining notes are on the crystal's structure and ground state.", "The gap in r²SCAN is typically 20 to 30% too narrow, by our tests."], "caution": "Some of these results are doubtful; see the notes after them.", "structure": {"cell": {"a": 5.606, "c": 10.926}, "sites": [["Zn", "4a", 0, 0, 0], ["Si", "4b", 0, 0, 0.5], ["As", "8d", 0.2628, 0.25, 0.125]], "relaxed_in": "r²SCAN", "starting_structure": "a calculated one from the Materials Project"}, "values": {"sites": {"Zn": {"Vzz_1e21_V_per_m2": 1.14, "asymmetry": 0.0, "isotope": "67Zn", "quadrupole_coupling_size_MHz": 3.36, "highest_NQR_line_MHz": 1.01}, "Si": {"Vzz_1e21_V_per_m2": 0.013, "asymmetry": 0.0}, "As": {"Vzz_1e21_V_per_m2": -14.2, "asymmetry": 0.8, "Vzz_axis": "at 87° to its shortest bond (to Si)", "isotope": "75As", "quadrupole_coupling_size_MHz": 107, "highest_NQR_line_MHz": 58.9}}}, "ground_state": {"method": "r²SCAN", "program": "dft", "energy_above_hull_meV_per_atom": 0, "magnetic_order": "none"}, "notes_on_the_results": {"notes": ["By Löwdin's projections, As's p orbital along the axis of Vzz holds 1.59 electrons, and the two across it 1.21 each on average. These counts move charge from anions to cations, so they compare only between sites with like neighbours, and to about 0.03 electron. They can explain a change of tens of percent in a gradient, but no smaller one.", "Where the asymmetry is near 1, Vzz's sign and axis say little."]}, "run_times": {"this_property": ["r²SCAN single point with electric field gradients (8 atoms, 245 k-points): 14 s on 4 vCPUs (Intel Xeon).", "r²SCAN single point (8 atoms, 245 k-points): 7 s on 4 vCPUs (AMD EPYC).", "Together these used 84 vCPU-seconds."]}}